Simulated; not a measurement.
{"subject": "Segregation of Cu as an interstitial, at charge 0, to the Σ7 (321)[-111] symmetric tilt boundary of Si (diamond)", "series": ["Guests as interstitials at the Σ7 (321)[-111] symmetric tilt boundary of Si (diamond), in which the guest or its charge changes", "Cu as an interstitial, at charge 0, at the grain boundaries of Si (diamond), in which the boundary changes"], "method": "Plane-wave PAW r²SCAN, at a cutoff of 450 eV, with no spin–orbit coupling, zero-point energy or entropy. The periodic cell has 252 sites and one guest for every 1.66 nm² of the boundary, 12.2 Å from its images. Its size is fixed, and its second boundary is 15.3 Å away. The learned potential PET-MAD proposed forms at the boundary from 90 starts. r²SCAN relaxed 9 of those forms, mostly the likeliest to be lowest, and then 9 distortions of its lowest. The perfect crystal, in a cell of 216 sites, was searched likewise. Throughout, the perfect crystal included, the guest is an added atom. It may prefer another sort of site, which isn't compared here. A guest beside a vacancy wasn't tried, and a large one may lie lower there. Relaxations ran to 0.015 eV/Å, looser than the program's default, on 3 k-points with a Gaussian smearing of 0.01 eV. Each energy is a single point, with a search for lower electronic states, extrapolated to no smearing. The other cells' meshes are about as dense. The other methods are such single points on r²SCAN's lowest structures, scaled to their own volume of Si: HSE06 (360 eV, lengths × 0.999), DD-PBE0 (360 eV, lengths × 1.0024) and PBEsol (360 eV, lengths × 0.9978). DD-PBE0 is the dielectric-dependent hybrid, with 8.5% of exact exchange, from r²SCAN's ε∞ of the crystal. The hybrids' search is the program's lighter one, without its test of stability. Levels are one-electron energies, averaged over the k-points and counted from the perfect crystal's valence edge in the same method. Up to four near the gap are listed, if they lie in it or have a fifth of their weight near the guest. Neighbours are an element's atoms up to 1.25 times as far as its nearest. A Bader charge is left out where the program warned that the basins are ill-defined. A segregation energy is a form's energy less that of the guest's lowest form in the perfect crystal, so a negative one means that the boundary binds it. Whether the guest would dissolve or precipitate isn't tested.", "known_errors": "In our tests on 11 cases in semiconductors, twice the area moved the lowest segregation energy by 0.02 eV on average (5% of the mean size, and at most 0.15 eV). Harder searches on other potentials found a form over 0.05 eV lower, in the bulk or at the boundary, in none of 20 random cases.", "lab_check": "Too few measurements could be compared to pass or fail our segregation energies in semiconductors. The mean error of r²SCAN was 0.62 eV for 3 enthalpies in polycrystalline Si (52% of their size, with all of ours too weakly bound). The median of three of our higher-energy boundaries stood for a polycrystal.", "clean_boundary": {"method": "r²SCAN", "crystal": "diamond", "sigma": 7, "disorientation_deg": 38.21, "energy_J_m2": 0.729, "excess_volume_A": 0.06, "work_of_separation_J_m2": 2.62, "roomiest_hole_radius_A": 2.76, "roomiest_hole_radius_in_the_bulk_A": 2.36, "repeat_in_coincidence_cells": 1, "found_by": "A search of 673 trials on interatomic potentials, ranked by the learned PET-MAD, varied the grains' slide, the boundary's number of atoms and its repeat, at the crystal's composition. r²SCAN relaxed the lowest candidates, and this is the lowest of those that ended soundly, or the simplest that ties with it."}, "gap_of_the_perfect_crystal_eV": {"r²SCAN": 0.77, "HSE06": 1.14, "DD-PBE0": 0.99, "PBEsol": 0.47}, "doubts": ["Some of these results are doubtful; see the notes after them."], "in_the_perfect_crystal": [{"form": "interstitial", "r²SCAN": {"nearest_site_of_the_clean_cell_A": 2.35, "guest_to_neighbours_A": {"Si": [2.42, 2.42, 2.42, 2.42, 2.73, 2.73, 2.73, 2.74, 2.74, 2.74]}, "guest_Voronoi_volume_A3": 15.1, "largest_move_of_the_host_A": 0.06, "guest_Bader_charge_e": 0.1, "guest_Hirshfeld_moment_muB": 0.0, "cell_moment_muB": 0.01, "levels": [{"eV": 0.78, "filling": 0.5, "share_on_the_guest": 0.08, "share_within_3.2_A": 0.24}]}, "HSE06": {"guest_Hirshfeld_moment_muB": 0.04, "levels": [{"eV": 1.13, "filling": 0.8, "share_on_the_guest": 0.08, "share_within_3.2_A": 0.24}, {"eV": 1.19, "filling": 0.2, "share_on_the_guest": 0.07, "share_within_3.2_A": 0.2}]}, "DD-PBE0": {"guest_Hirshfeld_moment_muB": 0.0}, "PBEsol": {"guest_Hirshfeld_moment_muB": 0.0}}], "at_the_boundary": [{"form": "interstitial, on the plane", "such_places_per_nm2": 1.8, "r²SCAN": {"nearest_site_of_the_clean_cell_A": 2.2, "guest_to_neighbours_A": {"Si": [2.32, 2.35, 2.5, 2.53]}, "guest_Voronoi_volume_A3": 20.4, "largest_move_of_the_host_A": 0.36, "guest_Bader_charge_e": -0.01, "guest_Hirshfeld_moment_muB": 0.13, "cell_moment_muB": 1.0, "levels": [{"eV": 0.46, "filling": 1.0, "share_on_the_guest": 0.14, "share_within_3.2_A": 0.47}, {"eV": 0.79, "filling": 0.0, "share_on_the_guest": 0.12, "share_within_3.2_A": 0.41}], "segregation_energy_eV": -0.7}, "HSE06": {"guest_Hirshfeld_moment_muB": 0.14, "levels": [{"eV": 0.55, "filling": 1.0, "share_on_the_guest": 0.13, "share_within_3.2_A": 0.48}, {"eV": 1.16, "filling": 0.0, "share_on_the_guest": 0.11, "share_within_3.2_A": 0.41}]}, "DD-PBE0": {"guest_Hirshfeld_moment_muB": 0.13}, "PBEsol": {"guest_Hirshfeld_moment_muB": 0.12}}, {"form": "interstitial, 0.3 Å from the plane", "such_places_per_nm2": 1.8, "r²SCAN": {"nearest_site_of_the_clean_cell_A": 2.07, "guest_to_neighbours_A": {"Si": [2.32, 2.33, 2.42, 2.56, 2.61]}, "guest_Voronoi_volume_A3": 19.5, "largest_move_of_the_host_A": 0.4, "guest_Bader_charge_e": -0.03, "guest_Hirshfeld_moment_muB": 0.1, "cell_moment_muB": 1.0, "levels": [{"eV": 0.43, "filling": 1.0, "share_on_the_guest": 0.11, "share_within_3.2_A": 0.46}, {"eV": 0.79, "filling": 0.0, "share_on_the_guest": 0.1, "share_within_3.2_A": 0.41}], "segregation_energy_eV": -0.69}}, {"form": "interstitial, 0.5 Å from the plane", "such_places_per_nm2": 1.8, "r²SCAN": {"nearest_site_of_the_clean_cell_A": 2.02, "guest_to_neighbours_A": {"Si": [2.33, 2.33, 2.53, 2.55]}, "guest_Voronoi_volume_A3": 21.1, "largest_move_of_the_host_A": 0.39, "guest_Hirshfeld_moment_muB": 0.12, "cell_moment_muB": 1.0, "levels": [{"eV": 0.48, "filling": 1.0, "share_on_the_guest": 0.13, "share_within_3.2_A": 0.46}, {"eV": 0.88, "filling": 0.0, "share_on_the_guest": 0.09, "share_within_3.2_A": 0.33}], "segregation_energy_eV": -0.49}}, {"form": "interstitial, on the plane", "such_places_per_nm2": 1.8, "r²SCAN": {"nearest_site_of_the_clean_cell_A": 2.32, "guest_to_neighbours_A": {"Si": [2.43, 2.44, 2.5, 2.51, 2.58, 2.67, 2.68, 2.98, 3.04]}, "guest_Voronoi_volume_A3": 17.3, "largest_move_of_the_host_A": 0.19, "guest_Bader_charge_e": 0.08, "guest_Hirshfeld_moment_muB": 0.08, "cell_moment_muB": 1.0, "levels": [{"eV": 0.62, "filling": 1.0, "share_on_the_guest": 0.09, "share_within_3.2_A": 0.44}, {"eV": 0.88, "filling": 0.0, "share_on_the_guest": 0.08, "share_within_3.2_A": 0.33}], "segregation_energy_eV": -0.43}}, {"form": "interstitial, 0.9 Å from the plane", "such_places_per_nm2": 1.8, "r²SCAN": {"nearest_site_of_the_clean_cell_A": 2.45, "guest_to_neighbours_A": {"Si": [2.46, 2.5, 2.55, 2.58, 2.6, 2.61, 2.67]}, "guest_Voronoi_volume_A3": 19.4, "largest_move_of_the_host_A": 0.05, "guest_Bader_charge_e": 0.11, "guest_Hirshfeld_moment_muB": 0.03, "cell_moment_muB": 0.33, "levels": [{"eV": 0.89, "filling": 0.7, "share_on_the_guest": 0.09, "share_within_3.2_A": 0.23}, {"eV": 0.92, "filling": 0.3, "share_on_the_guest": 0.08, "share_within_3.2_A": 0.2}], "segregation_energy_eV": -0.31}}, {"form": "interstitial, 1.9 Å from the plane", "such_places_per_nm2": 1.8, "r²SCAN": {"nearest_site_of_the_clean_cell_A": 2.42, "guest_to_neighbours_A": {"Si": [2.45, 2.46, 2.49, 2.5, 2.51, 2.71, 2.87, 2.94]}, "guest_Voronoi_volume_A3": 16.7, "largest_move_of_the_host_A": 0.09, "guest_Bader_charge_e": 0.08, "guest_Hirshfeld_moment_muB": 0.02, "cell_moment_muB": 0.33, "levels": [{"eV": 0.84, "filling": 0.7, "share_on_the_guest": 0.09, "share_within_3.2_A": 0.29}, {"eV": 0.88, "filling": 0.3, "share_on_the_guest": 0.08, "share_within_3.2_A": 0.27}], "segregation_energy_eV": -0.28}}], "lowest_form": {"segregation_energy_eV": {"r²SCAN": -0.7, "HSE06": -0.79, "DD-PBE0": -0.72, "PBEsol": -0.41}, "agreement": "The methods agree on the sign. In r²SCAN, HSE06, DD-PBE0 and PBEsol the boundary binds the guest. They span 0.38 eV, or 48% of the largest."}, "structure": {"about": "The lowest form at the boundary, relaxed in r²SCAN, in Å, from the guest outwards. The boundary is normal to z.", "cell": [[12.573, -5.88, 0.0], [3.143, 11.761, 0.0], [0.0, 0.0, 30.667]], "atoms": "Cu 0.00 0.00 0.00; Si -1.57 -0.46 -1.65; Si -1.81 0.11 1.49; Si 2.12 0.90 -0.98; Si 2.06 -1.45 -0.26; Si 1.32 -1.96 2.01; Si -1.00 -1.96 2.24; Si 2.06 2.28 0.91; Si -1.02 1.28 -3.10; Si 1.31 1.20 -3.14; Si -1.12 1.83 2.91; Si 1.21 1.74 2.99; Si 1.38 -2.53 -2.29; Si -0.96 -2.54 -2.51; Si 2.09 -0.36 3.57; Si -1.83 -3.72 1.01; Si -3.90 -0.46 -1.69; Si -1.76 3.37 -2.25; Si 2.13 -0.90 -3.83; Si -4.18 0.05 1.64; Si 1.32 4.32 0.10; Si -0.99 4.43 -0.23; Si 4.40 -1.55 0.10; Si -1.79 3.93 2.01; Si -1.80 -4.28 -1.24; Si 4.44 1.60 -1.21; Si 4.39 2.10 1.04; Si -4.89 -1.56 0.10; Si -4.90 1.58 -1.21; Si 2.04 -4.15 2.68; Si -1.85 -2.47 4.38; Si 5.20 0.01 1.63; Si -4.99 2.13 1.02; Si -4.15 -3.60 0.89; Si -1.87 1.37 5.10; Si -1.80 0.86 -5.27; Si 5.38 -0.46 -1.71; Si -1.77 -2.97 -4.63; Si 2.19 2.90 -4.51; Si 4.44 -0.40 3.76; Si -4.12 3.46 -2.33; Si 2.16 -4.65 -2.94; Si -1.08 -0.76 5.78; Si 1.28 -0.80 5.74; Si 2.10 3.40 4.40; Si 4.50 -0.89 -3.83; Si -4.13 3.93 2.16; Si 2.28 5.41 -1.72; Si 1.28 -5.88 1.16; Si -1.06 -5.83 1.62; Si -1.00 -1.24 -6.01; Si -4.88 -0.89 -3.79; Si -4.98 -0.39 3.76; Si 1.36 -1.31 -6.00; Si -1.01 4.98 -3.81; Si 5.25 -3.59 0.87; Si 1.36 4.98 -3.83; Si 1.42 -6.25 -1.35; Si -4.22 -2.50 4.40; Si -1.04 5.53 3.57; Si 4.36 -4.16 2.92; Si -4.15 0.84 -5.21; Si 5.31 3.45 -2.31; Si -4.21 1.35 5.12; Si 1.31 5.49 3.75; Si -4.13 -3.01 -4.48; Si 1.28 -4.56 4.95; Si -0.93 6.74 -0.94; Si 5.30 3.91 2.13; Si -1.05 -4.55 5.13; Si 4.54 2.99 -4.51; Si 4.46 3.44 4.31; Si -5.07 -4.15 2.93; Si 4.49 -4.71 -3.07; Si 1.37 2.47 -6.68; Si 5.22 -2.51 4.38; Si -0.99 2.50 -6.75; Si -1.06 3.02 6.55; Si -4.90 2.99 -4.51; Si 1.30 2.97 6.56; Si 1.36 -5.05 -5.17; Si -7.22 -1.42 -0.23; Si 2.08 -2.90 6.46; Si -0.99 -5.09 -5.27; Si 5.40 -5.01 -0.95; Si 5.23 1.34 5.10; Si -4.99 3.44 4.32; Si 5.29 0.85 -5.21; Si -4.90 5.50 -1.35; Si 2.08 0.86 7.22; Si 5.31 -3.00 -4.48; Si -1.78 4.58 -5.99; Si 2.16 0.38 -7.43; Si 2.15 -3.40 -6.69; Si -5.03 5.87 1.17; Si -1.85 5.09 5.74; Si -1.83 7.06 -3.05; Si -7.26 -0.91 -3.80; Si -1.86 -1.19 7.96; Si 4.44 -2.92 6.54; Si -1.79 -1.66 -8.17; Si 4.44 0.90 7.27; Si -4.14 4.65 -5.96; Si 4.51 0.41 -7.39; Si 4.51 -3.42 -6.66; Si -5.00 -2.91 6.55; Si -4.16 7.13 -2.92; Si -4.21 5.13 5.75; Si -5.00 0.91 7.29; Si -4.93 0.41 -7.39; Si 5.24 -6.25 3.56; Si -4.92 -3.42 -6.66; Si 2.08 -6.64 5.75; Si -1.85 -4.99 7.29; Si -4.21 -1.21 7.97; Si -4.25 7.62 2.67; Si -4.14 -1.71 -8.09; Si 4.50 -7.84 1.97; Si -1.85 2.61 8.73; Si -1.78 2.10 -8.94; Si -1.07 -3.28 8.71; Si 1.29 -3.29 8.67; Si 2.16 4.15 -8.12; Si -1.78 -5.50 -7.43; Si -1.06 0.50 9.39; Si 2.08 4.66 7.99; Si 1.30 0.42 9.39; Si 2.17 -7.12 -5.97; Si 5.22 -1.22 7.96; Si -0.99 -3.77 -8.82; Si -0.99 0.00 -9.64; Si 1.37 -0.05 -9.62; Si -0.99 6.26 -7.42; Si 1.36 -3.79 -8.90; Si 4.54 -8.38 -2.22; Si -4.93 6.72 -5.16; Si 5.29 -1.71 -8.08; Si 4.44 -6.68 5.73; Si -1.06 6.74 7.23; Si -4.14 2.12 -8.81; Si -4.21 2.62 8.71; Si -5.00 7.21 4.94; Si -7.36 -2.89 6.46; Si 4.51 4.22 -8.14; Si 5.22 -5.03 7.23; Si 4.53 -7.18 -5.97; Si -4.93 4.23 -8.13; Si 5.22 2.61 8.70; Si -5.00 4.70 7.94; Si 5.29 2.11 -8.81; Si 2.09 -1.65 10.19; Si 5.30 -5.50 -7.42; Si 1.29 -7.06 7.94; Si 2.16 -2.13 -10.42; Si 2.08 -5.39 9.38; Si 1.35 3.72 -10.28; Si 1.30 4.22 10.16; Si -1.05 4.25 10.23; Si -0.98 3.76 -10.44; Si 4.44 -1.66 10.14; Si 2.06 2.08 10.85; Si 2.14 1.63 -11.05; Si -1.77 5.84 -9.61; Si 4.50 -2.15 -10.25; Si -4.99 -1.65 10.15; Si -1.85 6.31 9.40; Si -4.14 8.36 -6.69; Si 2.15 -5.88 -9.63; Si -4.94 -2.14 -10.25; Si -1.87 -3.70 10.88; Si -1.84 0.09 11.55; Si 4.44 -5.46 9.39; Si 7.58 2.59 8.67; Si -1.78 -4.18 -10.98; Si 4.42 2.18 10.87; Si -1.81 -0.43 -11.80; Si 4.50 1.70 -10.97; Si -4.13 5.88 -9.62; Si -4.20 6.38 9.38; Si -4.93 1.71 -10.96; Si 4.51 -5.93 -9.61; Si -5.01 2.19 10.88; Si -4.23 -3.79 10.85; Si -4.21 0.09 11.53; Si -4.15 -0.40 -11.60; Si -1.01 -2.00 12.29; Si -4.15 -4.23 -11.04; Si 5.20 -3.80 10.85; Si 5.22 0.08 11.52; Si 1.31 -2.07 12.42; Si -7.34 -1.65 10.19; Si -0.92 -2.53 -12.42; Si 5.28 -0.40 -11.60; Si -7.27 -2.13 -10.41; Si -4.92 7.97 -8.90; Si 5.28 -4.24 -11.04; Si -1.06 -5.80 11.53; Si 1.31 -5.80 11.55; Si 1.40 -2.55 -12.68; Si 2.14 5.48 -11.61; Si -1.83 3.82 12.45; Si 1.27 1.61 13.03; Si -1.74 3.34 -12.69; Si -1.09 1.69 13.12; Si 1.27 1.15 -13.21; Si 1.34 -6.32 -11.79; Si -1.06 1.16 -13.37; Si -4.07 3.36 -12.42; Si -4.16 3.89 12.29; Si -4.95 5.45 -11.79; Si -4.98 5.97 11.55; Si 2.06 -4.20 13.11; Si 5.27 3.88 12.28; Si 5.36 3.35 -12.42; Si 2.01 -0.44 13.99; Si 4.29 -0.34 13.62; Si 2.08 -4.72 -13.37; Si 2.16 -0.81 -14.18; Si 4.41 -4.26 13.02; Si 4.49 -0.82 -13.72; Si -5.14 -0.34 13.62; Si -5.02 -4.26 13.03; Si -4.94 -0.82 -13.72; Si -1.92 -1.68 14.40; Si 1.35 5.06 -13.72; Si 2.10 3.48 14.11; Si 4.41 -4.73 -13.20; Si 1.15 5.54 13.62; Si 2.13 2.96 -14.31; Si -1.83 -3.09 -14.45; Si -4.19 -2.39 14.12; Si -1.87 7.04 -13.19; Si -1.13 5.45 14.00; Si -0.98 5.09 -14.17; Si -4.15 -2.91 -14.31; Si -1.87 0.62 15.10; Si 5.24 -2.39 14.12; Si 4.45 2.79 -14.45; Si 4.45 -7.95 12.42; Si 5.28 -2.92 -14.31; Si -4.98 2.79 -14.45; Si 4.37 4.19 14.39; Si -4.21 7.04 -13.36; Si -4.23 7.57 13.11; Si -4.18 0.77 -15.24; Si -5.07 4.20 14.40; Si 4.55 -8.42 -12.67; Si -7.27 -0.80 -14.17; Si 1.28 -5.26 15.10; Si -1.03 -5.12 -15.25; Si 5.25 0.76 -15.24; Si 5.15 -6.32 13.99; Si -5.01 6.50 15.10"}, "notes_on_the_results": {"doubts": ["In DD-PBE0, in the perfect crystal, the program questioned a state or an energy (uneven_filling)."]}, "run_times": ["relaxations with the learned potential PET-MAD, which propose the guest's sites, 2 runs (216 to 252 atoms): 232 to 793 s each on 16 vCPUs (AMD EPYC).", "r²SCAN relaxation (216 atoms): 112 s on 8 vCPUs (AMD EPYC).", "r²SCAN relaxation, in which at least one calculation stopped for want of memory, 8 runs: 134 to 382 s each on 8 vCPUs (AMD EPYC).", "r²SCAN relaxation, 3 runs (217 to 252 atoms): 88 to 669 s each on 16 vCPUs (AMD EPYC).", "r²SCAN relaxation, 18 runs (217 to 253 atoms): 9 to 85 s each on one H200.", "r²SCAN relaxation, 7 runs (217 to 253 atoms): 37 to 57 s each on one H100.", "r²SCAN single point, with a search for lower electronic states, in the DFT code, 7 runs (216 to 253 atoms): 15 to 37 s each on one H200.", "r²SCAN band edges of the perfect crystal (2 atoms): 3 s on 16 vCPUs (AMD EPYC).", "HSE06 stresses of the perfect crystal, for its lattice, in the DFT code (2 atoms): 7 s on 16 vCPUs (AMD EPYC).", "HSE06 single point, with a search for lower electronic states, in the DFT code, 3 runs (217 to 253 atoms): 34 to 153 s each on one H200.", "HSE06 single point, with a search for lower electronic states, in the DFT code (216 atoms): 40 s on one H100.", "HSE06 band edges of the perfect crystal (2 atoms): 5 s on 16 vCPUs (AMD EPYC).", "r²SCAN electronic permittivity of the perfect crystal (2 atoms): 3 s on 16 vCPUs (AMD EPYC).", "DD-PBE0 stresses of the perfect crystal, for its lattice, in the DFT code (2 atoms): 12 s on 16 vCPUs (AMD EPYC).", "DD-PBE0 single point, with a search for lower electronic states, in the DFT code, 4 runs (216 to 253 atoms): 31 to 43 s each on one H200.", "DD-PBE0 band edges of the perfect crystal (2 atoms): 5 s on 16 vCPUs (AMD EPYC).", "PBEsol stresses of the perfect crystal, for its lattice, in the DFT code (2 atoms): 3 s on 16 vCPUs (AMD EPYC).", "PBEsol single point, with a search for lower electronic states, in the DFT code, 4 runs (216 to 253 atoms): 12 to 22 s each on one H200.", "PBEsol band edges of the perfect crystal (2 atoms): 4 s on 16 vCPUs (AMD EPYC).", "r²SCAN single point, with a search for lower electronic states, in the DFT code, 2 runs (252 to 253 atoms): 16 to 28 s each on one H100."]}